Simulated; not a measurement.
{"formula": "Sc2IrPdIn4", "space_group": "Amm2", "property": "optical response and colour of a metal", "method": {"name": "r²SCAN", "program": "dft", "known_error": "In our tests on 21 metals, its reflectance near 633 nm missed the measured one by 4 percentage points in the median, but by 19 to 28 in copper, TiN and AuAl₂, and in an earlier test by 38 in VN."}, "notes": ["The spectrum is that of independent particles, without local fields or spin–orbit coupling. The free electrons' damping isn't calculated, but taken as 0.1 eV. The transitions between bands are smeared by 0.1 eV, and their lifetimes, which would smooth peaks and dips, are left out.", "A reflectance is a flat surface's at normal incidence, and the colour is that of its mirror reflection in daylight. They and ε are means over polarisations. The film is free-standing and has that mean ε, and the sunlight is AM1.5G. The sphere is far smaller than the wavelength, and a value for a range is a mean over photon energy.", "The lowest plasmon is taken as the first energy at which ε₁ rises through zero with an ε₂ under 2, or under 5 if that zero is sharp. The strongest peak of energy loss can lie far higher. Over 8 eV ε₁ often grazes zero, so the plasmon can be many eV wide, and another zero could have counted. Its energy hasn't been tested against measurement."], "structure": {"cell": {"a": 7.748, "b": 4.206, "c": 10.058}, "sites": [["Sc", "2a", 0, 0, 0], ["Sc", "2b", 0.5, 0, 0.1462], ["Ir", "2a", 0, 0, 0.3001], ["Pd", "2b", 0.5, 0, 0.8591], ["In", "4c", 0.201, 0, 0.7153], ["In", "4c", 0.2996, 0, 0.4398]], "relaxed_in": "r²SCAN", "starting_structure": "a calculated one from the Open Quantum Materials Database"}, "values": {"unscreened_plasma_energy_of_free_electrons_eV": 3.81, "least_unscreened_plasma_energy_over_polarisations_eV": 3.33, "polarisation_of_plasmon_and_onset": "along b", "lowest_plasmon_eV": 12.66, "interband_onset_eV": null, "reflectance_percent": {"450 nm": 51, "550 nm": 50, "633 nm": 54, "650 nm": 56}, "permittivity_at_633_nm": {"ε1": -1.7, "ε2": 18}, "interband_ε2": {"0.5 eV": 53, "0.75 eV": 42, "1 eV": 31, "1.25 eV": 28, "1.5 eV": 23, "2 eV": 18, "3 eV": 15, "5 eV": 7.9}, "plasmonic_quality_−ε1/ε2_at_633_nm": 0.09, "colour_CIELAB": {"L*": 76, "a*": 3, "b*": 0, "C*": 3}, "sunlight_absorbed_by_an_opaque_piece_percent": 43, "daylight_through_a_10_nm_film_percent": 26, "width_of_hyperbolic_range_eV": 0.0, "absorption_of_a_small_sphere_in_water_um2_per_um3": {"400 to 700 nm": 15, "700 to 1350 nm": 5.5}, "mean_interband_ε2_from_800_to_2500_nm": 34}, "ground_state": {"method": "r²SCAN", "program": "dft", "energy_above_hull_meV_per_atom": 58, "magnetic_order": "none"}, "notes_on_the_results": {"notes": ["The free electrons' plasma energy is 3.81 eV (3.3 along a, 4.3 along b and 3.7 along c). The plasmon is given for light polarised along b, where the crystal conducts best. That polarisation's ε₁ first rises through zero at 1.46 eV, but with an ε₂ of 23 that is too damped to count as a plasmon. The lowest zero that is sharp, or has little loss, is the plasmon at 12.66 eV.", "For light polarised along b, the ε₂ of the transitions between bands is already over 1 at 0.3 eV, the lowest energy that is looked at, so no onset is given. A clear window, in which it stays under 1 just above the plasmon, is looked for only where the plasmon lies under 5 eV.", "At 633 nm, by axis, ε is 0.54 + 23i along a, −3.1 + 16i along b and −2.4 + 17i along c.", "The absorption of a small sphere of it in water has no strong, clear peak between 0.5 and 5 eV, but rises to 70 μm² per μm³ by 5 eV. The sphere's plasmon needs ε₁ near −3.5 and a small ε₂.", "From 2.75 eV to 4.38 eV, ε₁ is negative for one polarisation and positive for another, and that is the widest of several such stretches. But to count as hyperbolic it has to be larger in size than ε₂ in both, and no such range is 0.05 eV wide. Within that stretch it comes nearest at 3.00 eV, where ε is −7.8 + 19i along a, 2.3 + 12i along b and −1.7 + 13i along c."]}, "run_times": {"this_property": ["r²SCAN single point with independent-particle optics (8 atoms, 400 k-points, 200-point k-mesh for the optics, 124 bands, k·p interpolation between the k-points): 3.5 min on 4 vCPUs (Intel Xeon)."]}}